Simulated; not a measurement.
{"formula": "FePdO4", "space_group": "I4_1md", "property": "Bader charges", "method": {"name": "r²SCAN+U (U = 2.5 eV on Fe), with Bader's analysis of the density", "program": "our DFT code", "known_error": "In our tests on over 100 crystals, our DFT code's and VASP's mean charges of an element differed by 0.01 e in the median, and by about 0.3 e at most, in perchlorates, where our DFT code's match a calculation with all the electrons."}, "notes": ["A Bader charge is not an oxidation state: in a salt it's usually smaller, and in an alloy it also counts how the atoms share the space.", "Our own script averages the atoms' charges, and gives any maximum of the density on a bond between two like atoms of a non-metal or metalloid to those atoms.", "Electrons between the atoms, as in an electride, count as an atom's unless the density has a maximum there.", "The remaining notes are on the crystal's structure and ground state.", "r²SCAN+U can choose the wrong magnetic order, or give one to a crystal that really has none."], "caution": "The crystal's structure or ground state is in some doubt; see the notes after the results.", "structure": {"cell": {"a": 6.378, "c": 6.06}, "sites": [["Fe", "4a", 0, 0, 0], ["Pd", "4a", 0, 0, 0.4964], ["O", "8b", 0, 0.1914, 0.7552], ["O", "8b", 0, 0.1921, 0.2384]], "relaxed_in": "r²SCAN+U (U = 2.5 eV on Fe)", "starting_structure": "a calculated one from the Alexandria database"}, "values": {"mean_charges_e": {"Fe": 2.0, "Pd": 1.6, "O": -0.9}, "mean_basin_volumes_Å3": {"Fe": 6.9, "Pd": 10.8, "O": 11.0}}, "ground_state": {"method": "r²SCAN+U", "program": "our DFT code", "energy_above_hull_meV_per_atom": 95, "magnetic_order": "ferromagnetic"}, "notes_on_the_results": {"notes": ["The remaining notes are on the crystal's structure and ground state.", "The crystal comes out as a metal with its U, which suits insulators: a U favours moments, and an order of charges or orbitals that would open a gap can be missed."]}, "run_times": {"this_property": ["Our DFT code, r²SCAN+U single point with Bader charges (12 atoms, 768 k-points, spin-polarised): 44 s on 16 vCPUs (AMD EPYC)."]}}